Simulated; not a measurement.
{"formula": "Ba3ScIr2O9", "space_group": "P-3m1", "property": "orbital make-up of the electronic states", "method": {"name": "r²SCAN, with Löwdin's projections of the states", "program": "our DFT code", "known_error": "In our tests on 61 crystals, our DFT code and VASP agreed within 0.05 eV on a centre and 1 point on a share nine times in ten, but another choice of orbitals often changes a share by 10 to 60% of itself, and typically moves a centre by 0.1 eV, or by 0.3 for an early metal's d and 0.7 for a metal's p."}, "notes": ["Our DFT code projects the states on free atoms' orbitals, made orthogonal by Löwdin's method, and our own script averages over energy, so counts and shares are approximate.", "A shell's centre is the mean energy of the middle 80% of its filled states, over all its element's atoms, and its marks are the means around their 10% and 90% points. Its count includes its share of the bonds, so a formally empty shell has one too.", "What a shell has below the lowest energy that is counted, as in the 2s bands of N, O and F, is left out, so its count can be short.", "Energies are from the Fermi level, and states are counted down to −12 eV, or −17 for Ba 5p. A shell may have gaps between its marks, so its centre is a mean and needn't be a level. Weight in a distant band can pull a mark far out, and the centre too.", "Densities of states are of both spins, and are converged to about 5%, except beside narrow peaks and in dips. Those at the Fermi level are averaged over about 0.1 eV, so beside a steep edge they take in its tail.", "The rest of the states lies in shells that aren't named, such as most elements' outer s, or in no orbital, as between the atoms. Most metals' empty p shells aren't projected on, so their neighbours' counts and shares take in part of that weight.", "The empty d shell of Ba is projected on for the shares, and not for the counts.", "The d shells of Ba and Sc are wide enough to take in part of the neighbours' states, so their weight in the filled states and at the Fermi level can be too high.", "These states are calculated without spin–orbit coupling, which would split Ba 5p and Ir 5d.", "The remaining notes are on the crystal's structure and ground state.", "Without a U, r²SCAN can turn an insulating oxide or halide with moments into a metal.", "The magnetic orders were compared without spin–orbit coupling, which is strong on Ir, and can change which is lowest.", "r²SCAN can give a metal moments that are too large, or that the real one lacks, and can choose the wrong order."], "caution": "The crystal's structure or ground state is in some doubt; see the notes after the results.", "structure": {"cell": {"a": 5.736, "c": 7.021}, "sites": [["Ba", "1a", 0, 0, 0], ["Ba", "2d", "1/3", "2/3", 0.3333], ["Sc", "1b", 0, 0, 0.5], ["Ir", "2d", "1/3", "2/3", 0.8358], ["O", "3e", 0.5, 0, 0], ["O", "6i", 0.1721, 0.8279, 0.6727]], "relaxed_in": "r²SCAN", "starting_structure": "a calculated one from the Alexandria database"}, "values": {"filled_shells": {"Ba 5p": {"electrons_per_atom": 5.9, "centre_eV": -11.87, "lower_mark_eV": -12.2, "upper_mark_eV": -10.3}, "Sc 3d": {"electrons_per_atom": 1.3, "centre_eV": -4.14, "lower_mark_eV": -6.5, "upper_mark_eV": -1.7}, "Ir 5d": {"electrons_per_atom": 6.5, "centre_eV": -4.38, "lower_mark_eV": -7.4, "upper_mark_eV": -0.6}, "O 2p": {"electrons_per_atom": 5.0, "centre_eV": -3.86, "lower_mark_eV": -6.8, "upper_mark_eV": -1.6}}, "states_at_the_fermi_level_per_eV_per_atom": 0.22, "mean_states_per_eV_per_atom_in_ranges_from_the_fermi_level": {"−1.5 to 0 eV": 0.35, "−0.3 to 0 eV": 0.18, "0 to 0.3 eV": 0.41, "0 to 1.5 eV": 0.14}, "shares_at_the_fermi_level_percent": {"Ir 5d": 54, "O 2p": 39, "Ba 5d": 4, "Sc 3d": 1, "the rest": 2}, "states_at_the_fermi_level_per_eV_per_atom_of_its_element": {"Ba 5d": 0.044, "Sc 3d": 0.038, "Ir 5d": 0.89, "O 2p": 0.14}}, "ground_state": {"method": "r²SCAN", "program": "our DFT code", "energy_above_hull_meV_per_atom": 19, "magnetic_order": "ferromagnetic"}, "notes_on_the_results": {"notes": ["Within 1.5 eV of the Fermi level the density of states, per eV and atom and averaged over about 0.1 eV, is highest (0.70) at −0.55 eV. It stays above half of that from −1.03 to −0.38 eV. Unaveraged, it is under 0.002, as in a gap or a very light band, from about +0.52 to +1.37 eV.", "The remaining notes are on the crystal's structure and ground state.", "The Ir ions lie on a symmetry axis and, by a rough count from the net moment, may have their d level partly filled, and no run started from a Jahn–Teller distortion that alternates from ion to ion. So r²SCAN could have missed a gap that needs such a distortion, or an order of the orbitals or charges.", "Spin–orbit coupling takes the ground state's density of states at the Fermi level from 0.22 to 0.29 per eV per atom."]}, "run_times": {"this_property": ["Our DFT code, r²SCAN single point with density of states, 2 runs (15 atoms, 245 k-points, 1,690-point k-mesh for the density of states, spin-polarised): 49 s each on 16 vCPUs (AMD EPYC).", "Of these, the runs added for the analysis of the shells (methods run: r²SCAN) used 13 vCPU-minutes.", "Of these, the runs added for the analysis of the Fermi level (methods run: r²SCAN) used 13 vCPU-minutes.", "A calculation may also rest on runs that weren't added for it."]}}